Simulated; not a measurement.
{"formula": "Co2PdPt3", "space_group": "P4/mmm", "property": "plasma frequency and Fermi velocity", "method": {"name": "r²SCAN", "program": "The DFT code and BoltzTraP2 26.3.1", "known_error": "In our tests on 28 metals, its plasma frequencies missed the measured ones by 13% in the median and were mostly too high, most of all in the magnets Fe and FeSn, at 1.7 and 2.6 times the measured."}, "notes": ["BoltzTraP2 interpolated the bands from 225 irreducible k-points. The sums over the Fermi surface are at 300 K, without spin–orbit coupling. The plasma frequency is Drude's, unscreened. All electrons are taken to have one mean free path λ, which isn't calculated. Correlations that make electrons heavier are left out.", "These are the figures of the magnetic order that is given, and can change much with that order.", "The remaining notes are on the crystal's structure and ground state.", "r²SCAN puts the magnetic metals Cr, Fe and Co too low in energy beside many of their compounds, so one that has been made can seem unstable, most of all where that element is among its competing phases.", "r²SCAN can give a metal moments that are too large, or that the real one lacks, and can choose the wrong order."], "values": {"plasma_frequency_eV": 6.65, "rms_fermi_velocity_1e5_m_per_s": 5.56, "resistivity_times_mean_free_path_1e-16_ohm_m2": 7.2, "lowest_plasma_frequency_eV": 5.13, "highest_plasma_frequency_eV": 7.29, "resistivity_times_mean_free_path_along_best_axis_1e-16_ohm_m2": 5.82, "resistivity_times_mean_free_path_along_worst_axis_1e-16_ohm_m2": 13.6, "spin_polarisation_of_current_percent": 28}, "structure": {"cell": {"a": 2.705, "c": 11.412}, "sites": [["Co", "2g", 0, 0, 0.3378], ["Pd", "1a", 0, 0, 0], ["Pt", "1d", 0.5, 0.5, 0.5], ["Pt", "2h", 0.5, 0.5, 0.1821]], "relaxed_in": "r²SCAN", "starting_structure": "a calculated one from the Alexandria database"}, "ground_state": {"method": "r²SCAN", "program": "dft", "energy_above_hull_meV_per_atom": 1, "magnetic_order": "ferromagnetic"}, "notes_on_the_results": {"notes": ["The plasma frequency is 7.29 eV in the ab plane and 5.13 along c, with a root mean square of 6.65.", "The resistivity times λ is 5.82 × 10⁻¹⁶ Ω m² in the ab plane and 13.6 along c, with a harmonic mean of 7.20.", "The mean plasma frequency is 5.32 eV for the majority spin and 4.00 eV for the minority spin, which add in squares. In these sums the two spins have 0.18 and 0.59 states per eV and atom, with root-mean-square velocities of 9.27 and 3.80 × 10⁵ m/s. With one relaxation time, the current's spin polarisation is 28%, in favour of the majority spin."]}, "run_times": {"this_property": ["r²SCAN single point with band energies, 3 runs (6 atoms, 1,296 k-points, spin-polarised): from 14 s (bands at 98 k-points) to 22 s (bands at 320 k-points) on 16 vCPUs (AMD EPYC), summing to 56 s.", "BoltzTraP2, band interpolation and Boltzmann transport, 2 runs (6 atoms): 53 s (21 bands, 225 irreducible k-points) and 56 s (22 bands, 98 irreducible k-points) on 4 vCPUs (AMD EPYC).", "Together these used 22 vCPU-minutes."]}}